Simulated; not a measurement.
{"title": "On fluorinated α-Al₂O₃(0001), with 15.3 F per nm², one Al atom takes 1 H in exchange for the surface's halide", "sort": "ligand exchange", "process": "A model of a step in thermal atomic layer etching. Materials and reagents are varied systematically, so this pair needn't be a known or workable etch.", "surface": "fluorinated α-Al₂O₃(0001), with 15.3 F per nm². The reacting atom is one of the top Al atoms, chosen for its bonds to F. It starts with 3 O and 3 F as neighbours, of which no F is terminal.", "notation": "Each energy is that of its equation's right side less the left, so it's negative where energy is released. What isn't in square brackets is a gas.", "series": [{"series": "On fluorides and fluorinated surfaces, a metal atom takes 1 H in exchange for the surface's halide", "what_changes": "the surface", "here": "fluorinated α-Al₂O₃(0001), with 15.3 F per nm²"}, {"series": "On surfaces of Al₂O₃ that end in a halide, a metal atom takes 1 H in exchange for the surface's halide", "what_changes": "the face or the site", "here": "fluorinated α-Al₂O₃(0001), with 15.3 F per nm²"}, {"series": "On fluorinated α-Al₂O₃(0001), with 15.3 F per nm², one Al atom takes 1 of an anionic ligand in exchange for the surface's halide", "what_changes": "the ligand", "here": "H"}, {"series": "On fluorinated α-Al₂O₃(0001), with 15.3 F per nm², one Al atom takes one H after another", "what_changes": "their number", "here": 1}], "method": {"slab": "The slab was cut from the bulk crystal, with 4 Al–O₃–Al layers, of which the lowest is held. Each outer Al and its three O were replaced by three F. Its back has the same ending, which is held too. For this record DFT relaxed all but the 28 held atoms of the slab's 126 (Al₄₂O₄₂F₄₂), in a periodic cell of 12.58 by 12.58 Å at 120° (1.37 nm²) that is 25 Å high.", "dft": "Plane-wave PAW DFT in our DFT code, with a cutoff of 570 eV (around which the plane waves fade out), the Γ point alone, Gaussian smearing of 0.02 eV and a dipole correction. Each gas is one molecule in a box, at the same cutoff. Structures were converged on r²SCAN+rVV10's own forces, to 0.03 eV/Å unless a doubt says otherwise, by our optimiser, in which a learned potential only chooses the next point. Each energy is then a single point with a search for lower electronic states, magnetic ones included. The values in HSE06-D3(BJ), rev-vdW-DF2, RPBE and ωB97M-V are such single points on r²SCAN+rVV10's structures, and not those methods' own minima or saddles. RPBE has no dispersion term, so can put a state that dispersion binds, as it does a large adsorbed molecule, far too high.", "search": "Each changed surface was searched with the potential PET-MAD-S 1.6, learned from r²SCAN without spin, with D3(BJ) added, in 144 to 480 relaxations from random starts, short hot dynamics, ligands placed anew and hops of anions. Only forms in which every ligand is whole and bonded to the reacting atom, and no other metal atom has moved by over 1.6 Å, were counted. Those counts include a deeper search, from new starts and with more moves of anions, for the surface without its Al atom and 3 F. The vacancy was also searched without the limit on moves, which gained 0.1 eV at most. Molecules' shapes and spins were searched with the learned potential OrbMol-v2. DFT relaxed the lowest one or few of each, and its own lowest is given. A lower form may exist."}, "known_errors": ["This sort missed our check against the temperatures at which chlorosilanes and TiCl₄ begin to etch fluoride powders, which tests only an order. Over 17 cases, the energy of an atom's whole removal from one flat face in r²SCAN+rVV10 put 28 of 38 like pairs (74%) in the measured order, where the mark was 75% and chance gives 50%. Those cases rest on seven slabs, and no other ligand or sort of surface was tested.", "A search with twice the effort and another seed led DFT to a form of one of the changed surfaces over 0.1 eV lower in 11 of 46 repeated cases (by up to 1.33 eV). Those repeats were made without any deeper search. On halides, slabs with 1.5 to 2.1 times the atoms changed 12 cases' energies by 0.076 eV on average (2.1% of their mean size), and by at most 0.22. VASP, on the same structures and where it found the same total moments, changed 26 cases' energies by 0.035 eV on average (1.3% of their mean size), and by at most 0.18. A finer k-mesh changed 24 cases' energies by 0.007 eV on average (0.2% of their mean size), and by at most 0.08.", "With two or more ligands on the atom, one search alone can miss a far lower form. ", "Molecules and crystals passed our check of the changes between like cases, against measured or tabulated enthalpies, which include the vibrations that these energies lack. r²SCAN+rVV10's mean errors, with their shares of the enthalpies' mean size, were 0.17 eV (5%) for 19 sublimations of halides, 0.10 eV (9%) for 13 gaseous dimers and adducts, 0.31 eV (33%) for 9 gas reactions that each exchange two to four F for Cl (half of it from InF₃ alone) and 0.33 eV (35%) for 4 reactions that form gaseous acetylacetonates. In the first two groups its values mostly lie above the enthalpies. On r²SCAN+rVV10's structures the four shares were 4, 8, 50 and 52% in HSE06-D3(BJ); 11, 10, 39 and 46% in rev-vdW-DF2; 43, 42, 41 and 53% in RPBE; 4, 5, 35 and 24% in ωB97M-V.", "Energies are electronic ones, extrapolated to no smearing, with no zero-point, thermal or entropy terms and no spin–orbit coupling. They hold for this slab and coverage, and the slab's size wasn't varied for this case.", "These are differences between minima. No barrier was calculated, nor any decomposition of the ligands, and each gas is the one written molecule, though some would condense or form larger ones."], "doubts": ["Its metal atoms are sixfold, under a closed layer of bridging F, so it's probably far less reactive than a rough fluorinated surface."], "values": [{"quantity": "energy to take up the last ligand from its acid", "definition": "[the starting surface] + H₂ → [the surface with 1 H on its Al atom and 1 F fewer] + HF", "eV": {"r²SCAN+rVV10": 2.21, "HSE06-D3(BJ)": 1.92, "rev-vdW-DF2": 1.99, "RPBE": 1.68, "ωB97M-V": 2.11}, "agreement": "The 4 methods with dispersion agree on the sign, and span 0.29 eV, or 13% of r²SCAN+rVV10's value. RPBE, without dispersion, has the same sign as r²SCAN+rVV10."}, {"quantity": "energy for the atom to leave with its ligands", "definition": "[the surface with 1 H on its Al atom and 1 F fewer] → [the surface without its Al atom and 3 F] + AlHF₂", "eV": {"r²SCAN+rVV10": 4.27, "HSE06-D3(BJ)": 4.12, "rev-vdW-DF2": 3.53, "RPBE": 2.19, "ωB97M-V": 4.07}, "agreement": "The 4 methods with dispersion agree on the sign, and span 0.74 eV, or 17% of r²SCAN+rVV10's value. RPBE, without dispersion, has the same sign as r²SCAN+rVV10."}, {"quantity": "energy for the atom to leave as its plain halide", "definition": "[the starting surface] → [the surface without its Al atom and 3 F] + AlF₃", "eV": {"r²SCAN+rVV10": 4.86, "HSE06-D3(BJ)": 4.6, "rev-vdW-DF2": 4.01, "RPBE": 2.45, "ωB97M-V": 4.67}, "agreement": "The 4 methods with dispersion agree on the sign, and span 0.85 eV, or 17% of r²SCAN+rVV10's value. RPBE, without dispersion, has the same sign as r²SCAN+rVV10."}, {"quantity": "energy of the whole removal from this site", "definition": "[the starting surface] + H₂ → [the surface without its Al atom and 3 F] + AlHF₂ + HF", "eV": {"r²SCAN+rVV10": 6.48, "HSE06-D3(BJ)": 6.05, "rev-vdW-DF2": 5.52, "RPBE": 3.87, "ωB97M-V": 6.18}, "agreement": "The 4 methods with dispersion agree on the sign, and span 0.96 eV, or 15% of r²SCAN+rVV10's value. RPBE, without dispersion, has the same sign as r²SCAN+rVV10."}, {"quantity": "dimerisation energy of the product", "definition": "2 AlHF₂ → (AlHF₂)₂", "eV": {"r²SCAN+rVV10": -2.13, "HSE06-D3(BJ)": -1.97, "rev-vdW-DF2": -1.81, "RPBE": -1.52, "ωB97M-V": -2.0}, "agreement": "The 4 methods with dispersion agree on the sign, and span 0.32 eV, or 15% of r²SCAN+rVV10's value. RPBE, without dispersion, has the same sign as r²SCAN+rVV10."}, {"quantity": "energy to take up the last ligand from another reagent", "definition": "[the starting surface] + SiH₄ → [the surface with 1 H on its Al atom and 1 F fewer] + SiH₃F", "eV": {"r²SCAN+rVV10": 1.05, "HSE06-D3(BJ)": 0.92, "rev-vdW-DF2": 0.89, "RPBE": 0.71, "ωB97M-V": 1.01}, "agreement": "The 4 methods with dispersion agree on the sign, and span 0.16 eV, or 15% of r²SCAN+rVV10's value. RPBE, without dispersion, has the same sign as r²SCAN+rVV10."}, {"quantity": "energy of the whole removal from this site by that reagent", "definition": "[the starting surface] + SiH₄ → [the surface without its Al atom and 3 F] + AlHF₂ + SiH₃F", "eV": {"r²SCAN+rVV10": 5.32, "HSE06-D3(BJ)": 5.05, "rev-vdW-DF2": 4.42, "RPBE": 2.9, "ωB97M-V": 5.08}, "agreement": "The 4 methods with dispersion agree on the sign, and span 0.90 eV, or 17% of r²SCAN+rVV10's value. RPBE, without dispersion, has the same sign as r²SCAN+rVV10."}], "states": {"about": "All of these are r²SCAN+rVV10's, unless a key names another method. An atom's number is its place in the cell, and a bonded neighbour is any atom within about 1.3 times the sum of the covalent radii. A slab's gap and edges are those of the whole thin slab at its k-points, surface states and underside included, so they aren't the material's own. Where a molecule has no bound empty level, its LUMO is a state of its box. The dipole is the whole cell's, and is positive where its positive end is on top. Numbers differ from state to state. Positions are those of the reacting atom, its ligands and their bonded neighbours, or of the atoms around a vacancy, with the vacuum along +z.", "each": [{"state": "the starting surface", "formula": "Al₄₂O₄₂F₄₂", "bonded_neighbours_Å": {"Al104": "F113 1.76, F116 1.76, F120 1.76, O79 1.92, O74 1.92, O73 1.92"}, "bonds_that_tie_it_to_the_surface_Å": {"Al104": [1.76, 1.76, 1.76, 1.92, 1.92, 1.92]}, "bader_charges_e": {"Al104": 2.62}, "gap_eV": {"r²SCAN+rVV10": 7.71, "HSE06-D3(BJ)": 8.7}, "band_edges_from_the_vacuum_eV": {"r²SCAN+rVV10": {"highest_filled": -9.32, "lowest_empty": -1.61}, "HSE06-D3(BJ)": {"highest_filled": -10.19, "lowest_empty": -1.5}}, "dipole_e_Å": -0.04, "positions_Å": "O73 1.11 0.96 10.24; O74 0.28 -1.44 10.24; O79 -1.39 0.48 10.24; Al104 0.00 0.00 11.48; F113 1.52 -0.31 12.31; F116 -1.03 -1.15 12.31; F120 -0.49 1.47 12.31"}, {"state": "the surface with 1 H on its Al atom and 1 F fewer", "formula": "Al₄₂HO₄₂F₄₁", "bonded_neighbours_Å": {"Al104": "H126 1.66, F116 1.76, F113 1.77, O79 1.91, O73 1.92, O74 1.96"}, "bonds_that_tie_it_to_the_surface_Å": {"Al104": [1.76, 1.77, 1.91, 1.92, 1.96]}, "ligands'_bonds_to_metal_atoms_Å": ["H: H126–Al92 1.77, H126–Al104 1.66"], "rise_from_its_starting_place_Å": 0.01, "bader_charges_e": {"Al104": 2.58, "H126": -0.78}, "gap_eV": {"r²SCAN+rVV10": 7.57, "HSE06-D3(BJ)": 8.42}, "band_edges_from_the_vacuum_eV": {"r²SCAN+rVV10": {"highest_filled": -9.09, "lowest_empty": -1.52}, "HSE06-D3(BJ)": {"highest_filled": -9.82, "lowest_empty": -1.4}}, "dipole_e_Å": 0.0, "positions_Å": "O73 1.11 0.97 10.24; O74 0.28 -1.43 10.24; O79 -1.40 0.48 10.21; Al92 -1.78 2.05 11.15; Al104 -0.03 0.06 11.49; F113 1.49 -0.28 12.32; F116 -1.04 -1.13 12.31; H126 -0.52 1.45 12.24"}, {"state": "H₂", "formula": "H₂", "bonded_neighbours_Å": {"H1": "H2 0.74"}, "bader_charges_e": {"H1": 0.0, "H2": 0.0}}, {"state": "HF", "formula": "HF", "bonded_neighbours_Å": {"H1": "F2 0.92"}, "bader_charges_e": {"H1": 0.72, "F2": -0.72}}, {"state": "the surface without its Al atom and 3 F", "formula": "Al₄₁O₄₂F₃₉", "bonded_neighbours_Å": {"O74": "Al96 1.75, Al70 1.79, Al62 1.88", "O79": "Al92 1.75, Al69 1.79, Al62 1.88", "O73": "Al95 1.75, Al67 1.79, Al62 1.88", "Al96": "O74 1.75, O78 1.82, O83 1.86, F112 1.85, F118 1.86", "Al92": "O79 1.75, O76 1.82, O82 1.86, F106 1.85, F116 1.86", "Al95": "O73 1.75, O81 1.82, O88 1.86, F115 1.85, F111 1.86", "F116": "Al103 1.78, Al92 1.86", "F111": "Al99 1.78, Al95 1.86"}, "gap_eV": {"r²SCAN+rVV10": 6.72, "HSE06-D3(BJ)": 7.78}, "dipole_e_Å": 0.28, "positions_Å": "O73 7.45 11.89 10.23; O74 6.58 9.39 10.23; O79 4.84 11.39 10.23; Al92 4.46 12.93 10.98; Al95 8.96 11.46 10.98; Al96 5.44 8.29 10.98; F111 8.82 12.80 12.26; F116 3.37 12.13 12.26"}, {"state": "AlHF₂", "formula": "AlHF₂", "bonded_neighbours_Å": {"Al1": "H2 1.56, F4 1.64, F3 1.64"}, "bader_charges_e": {"Al1": 2.47, "H2": -0.71, "F3": -0.88, "F4": -0.88}, "homo_lumo_gap_eV": {"r²SCAN+rVV10": 7.74, "HSE06-D3(BJ)": 8.41}, "positions_Å": "Al1 7.79 8.23 8.02; H2 7.16 8.64 9.38; F3 8.86 6.99 7.92; F4 7.42 9.01 6.63"}, {"state": "AlF₃", "formula": "AlF₃", "bonded_neighbours_Å": {"Al1": "F4 1.63, F3 1.63, F2 1.63"}, "bader_charges_e": {"Al1": 2.6, "F4": -0.87}}, {"state": "(AlHF₂)₂", "formula": "Al₂H₂F₄", "bonded_neighbours_Å": {"Al1": "H2 1.55, F3 1.64, F4 1.81, F8 1.81", "Al5": "H6 1.55, F7 1.64, F4 1.81, F8 1.81"}, "bader_charges_e": {"Al1": 2.51, "Al5": 2.51, "H6": -0.73, "F8": -0.91}}, {"state": "SiH₄", "formula": "SiH₄", "bonded_neighbours_Å": {"Si1": "H2 1.48, H4 1.48, H3 1.48, H5 1.48"}, "bader_charges_e": {"Si1": 2.77, "H5": -0.69}}, {"state": "SiH₃F", "formula": "SiH₃F", "bonded_neighbours_Å": {"Si1": "H3 1.48, H2 1.48, H4 1.48, F5 1.60"}, "bader_charges_e": {"Si1": 2.96, "H4": -0.7, "F5": -0.87}}]}, "run_times": ["r²SCAN+rVV10 relaxation in our DFT code, with the learned potential PET-MAD choosing the steps, 4 runs (122 to 126 atoms): 31 to 81 s each on 16 vCPUs (AMD EPYC, Intel Xeon).", "r²SCAN+rVV10 single point in our DFT code, with a search for lower electronic states, 4 runs (122 to 126 atoms): 44 to 115 s each on 16 vCPUs (AMD EPYC, AMD EPYC 9755, Intel Xeon).", "search for low forms with the learned potential PET-MAD and D3(BJ), 5 runs (122 to 126 atoms): 1,473 to 4,270 s each on 16 vCPUs (AMD EPYC, Intel Xeon).", "search for low forms with the learned potential PET-MAD and D3(BJ) (126 atoms): 1,660 s on 32 vCPUs (Intel Xeon).", "rev-vdW-DF2 single point in our DFT code, with a search for lower electronic states, 4 runs (122 to 126 atoms): 33 to 85 s each on 16 vCPUs (AMD EPYC, Intel Xeon).", "RPBE single point in our DFT code, with a search for lower electronic states, 4 runs (122 to 126 atoms): 21 to 36 s each on 16 vCPUs (AMD EPYC).", "HSE06-D3(BJ) single point in our DFT code, with a search for lower electronic states, 3 runs (122 to 126 atoms): 11 to 13 s each on one H200.", "ωB97M-V single point in our DFT code, with a search for lower electronic states, 3 runs (122 to 126 atoms): 25 to 26 s each on one H200.", "HSE06-D3(BJ) single point in our DFT code, with a search for lower electronic states (126 atoms): 251 s on 16 vCPUs (Intel Xeon).", "ωB97M-V single point in our DFT code, with a search for lower electronic states (126 atoms): 827 s on 16 vCPUs (Intel Xeon).", "search for a molecule's low forms with the learned potential OrbMol-v2, 7 runs (2 to 7 atoms): 13 to 25 s each on 8 vCPUs (AMD EPYC).", "r²SCAN+rVV10 relaxation of a molecule in our DFT code, with the learned potential OrbMol-v2 choosing the steps, 7 runs (2 to 8 atoms): 10 to 87 s each on 16 vCPUs (AMD EPYC, Intel Xeon).", "r²SCAN+rVV10 single point of a molecule in our DFT code, with a search for lower electronic states, 7 runs (2 to 8 atoms): 29 to 86 s each on 8 vCPUs (AMD EPYC, Intel Xeon).", "rev-vdW-DF2 single point of a molecule in our DFT code, with a search for lower electronic states, 7 runs (2 to 8 atoms): 16 to 55 s each on 8 vCPUs (AMD EPYC, Intel Xeon).", "RPBE single point of a molecule in our DFT code, with a search for lower electronic states, 7 runs (2 to 8 atoms): 8 to 28 s each on 8 vCPUs (AMD EPYC, Intel Xeon).", "HSE06-D3(BJ) single point of a molecule in our DFT code, with a search for lower electronic states, 6 runs (2 to 5 atoms): 19 to 44 s each on 8 vCPUs (AMD EPYC, Intel Xeon).", "ωB97M-V single point of a molecule in our DFT code, with a search for lower electronic states, 6 runs (2 to 5 atoms): 63 to 215 s each on 8 vCPUs (AMD EPYC, Intel Xeon).", "HSE06-D3(BJ) single point of a molecule in our DFT code, with a search for lower electronic states (8 atoms): 63 s on 16 vCPUs (Intel Xeon).", "ωB97M-V single point of a molecule in our DFT code, with a search for lower electronic states (8 atoms): 120 s on 16 vCPUs (AMD EPYC)."]}